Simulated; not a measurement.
{"formula": "Fe2Co5", "space_group": "C2/m", "property": "magnetocrystalline anisotropy and orbital moments", "method": {"name": "r²SCAN with spin–orbit coupling, in the projected form, by second variation, summed by tetrahedra, without the spins' canting", "program": "dft", "known_error": "On 20 ferromagnetic metals in our tests, given their measured structures and orders, it had the measured easy direction for 16 and the anisotropy constant within a factor of two for 10, but another order can reverse its sign. r²SCAN has no unique form for spins that can tilt. On 60 random magnets with small cells, in the DFT code but with smearing, older PAW data and coarser k-meshes, the spin–orbit part in its multicollinear form, which we trust less, differed from the projected form's by a median of 21%, and had the other sign for 6."}, "notes": ["The anisotropy field is 2K/M, the magnetic hardness is √(K/μ₀M²), and the bound on the energy product is for a coercivity as large as that field.", "The anisotropy is for 0 K, and includes the dipolar energy. We haven't tested the orbital moments against measurements.", "An element's sites are numbered as they come in the structure.", "The remaining notes are on the crystal's structure and ground state.", "r²SCAN puts the magnetic metals Cr, Fe and Co too low in energy beside many of their compounds, so one that has been made can seem unstable, most of all where that element is among its competing phases.", "r²SCAN can give a metal moments that are too large, or that the real one lacks, and can choose the wrong order."], "structure": {"cell": {"a": 8.935, "b": 2.814, "c": 6.312, "beta": 98.29}, "sites": [["Fe", "4i", 0.4287, 0, 0.2866], ["Co", "2a", 0, 0, 0], ["Co", "4i", 0.1421, 0, 0.4279], ["Co", "4i", 0.2846, 0, 0.8584]], "relaxed_in": "r²SCAN", "starting_structure": "a calculated one from the Alexandria database"}, "values": {"anisotropy_constant_MJ_per_m3": 0.11, "anisotropy_energy_meV_per_magnetic_atom": 0.0078, "easy_axis": "b", "hard_axis": "[1 0 −0.24]", "direction_is_clear_of_the_k_point_error": true, "anisotropy_field_T": 0.12, "magnetic_hardness_parameter": 0.17, "bound_on_the_energy_product_kJ_per_m3": 210, "spin_magnetisation_T": 2.25, "orbital_moments_μB": {"spins along b": {"Fe": 0.052, "Co1": 0.071, "Co2": 0.069, "Co3": 0.075}, "spins along [0.21 0 1]": {"Fe": 0.052, "Co1": 0.072, "Co2": 0.069, "Co3": 0.073}}}, "ground_state": {"method": "r²SCAN", "program": "dft", "energy_above_hull_meV_per_atom": 11, "magnetic_order": "ferromagnetic"}, "notes_on_the_results": {"notes": ["Spin–orbit coupling is added to the collinear state by second variation. In r²SCAN the spin moments within atomic spheres are Fe 3.00, Co1 1.98, Co2 1.97, Co3 2.05 μB. The magnetic atoms are taken to be those of Fe, Co1, Co2 and Co3.", "The easiest direction is b. Spins along [0.21 0 1] cost 0.0078 meV per magnetic atom more, and along [1 0 −0.24], the hardest, 0.0208. The barrier between the first two is K = 0.111 MJ/m³, to within about 0.027 from the k-points and how they are summed.", "In meV per magnetic atom, the energy along [0.21 0 1] less that along b is made of +0.0067 from spin–orbit coupling in second variation with smearing, +0.0003 from removing the smearing and +0.0007 from the dipolar fields between the atoms (without a sample's shape). Half the change in each element's spin–orbit energy is Fe −0.0029, Co +0.0096. That splits what two elements cause together equally between them, and would add up to the first part if second order were exact.", "Orbital moments are means over a site's atoms, projected on orthogonalised (Löwdin) atomic orbitals, in second variation, and positive where parallel to the atom's spin.", "The dipolar part is summed over the spin density of the run without spin–orbit coupling. It leaves out each atom's field on itself, taking an atom to be all the points that lie nearest to it. With touching spheres as the atoms, it would be +0.0006 meV per magnetic atom, in place of +0.0007.", "In its projected form, r²SCAN sees the spin density only along the direction that is being tested, so a tilt of the spins away from that direction has no exchange field. Symmetry lets the spins cant when they lie along some of these directions. The projected form leaves out the energy of that canting, which can exceed the whole anisotropy, and reverse its sign.", "The finest k-mesh has 3,840 points. The directions' energies are summed on it by tetrahedra, which have no smearing but converge more slowly with the k-mesh. The density, the spin and orbital moments and the elements' shares have a Gaussian smearing of 0.1 eV. The PAW data and the cutoff, of 561 eV, are the defaults of the DFT code."]}, "run_times": {"this_property": ["r²SCAN single point (7 atoms, 480 k-points, spin-polarised): 55 s on 4 vCPUs (Intel Xeon).", "NumPy and SciPy, dipolar sum over the spin density: 5 s on 4 vCPUs (Intel Xeon).", "r²SCAN single point with force-theorem magnetic anisotropy, continued from the converged state (7 atoms, 480 k-points, 3,840-point k-mesh for the non-self-consistent bands, spin-polarised): 11 min on 4 vCPUs (Intel Xeon).", "Together these used 46 vCPU-minutes."]}}